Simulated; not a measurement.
{"formula": "CoCl2", "space_group": "R-3m", "property": "the electronic and static permittivities, Born charges and optical vibrations at Γ", "method": {"name": "the dielectric response, starting from the crystal as relaxed in HSEsol", "program": "our DFT code", "run_in": "HSEsol", "as_run": ["Our DFT code calculated the response to a field and the vibrations at Γ by perturbation theory in HSEsol, for the relaxed crystal, in its magnetic order. The force constants come from a coarser k-mesh than usual, on which soft polar vibrations come out too soft."], "by_quantity": ["birefringence: HSEsol, of the electrons alone, at long wavelengths; in size", "refractive index: HSEsol, of the electrons alone, at long wavelengths"], "in_general": "Perturbation theory gives the electronic permittivity and, except in most magnets, the Born charges. Where it can't take the ground state's functional, another stands in. Harmonic vibrations give the ions' part. Against measurements, r²SCAN's electronic permittivity was typically 5% off (HSE06's 2%), at worst 31% high or 66% low, and the top frequency 3%. Across 120 crystals, r²SCAN's static permittivity was typically 4% off below 20, and 21% above. Our DFT code gives the electrons' response and force constants. A repeat uses VASP. Our own scripts take slopes where runs give only forces or Berry phases, impose symmetry and sum rules, find the modes, and apply Gonze and Lee's formulas."}, "caution": "Some of these results are doubtful; see the notes after them.", "structure": {"cell": {"a": 3.525, "c": 18.421}, "sites": [["Co", "3a", 0, 0, 0], ["Cl", "6c", 0, 0, 0.2623]], "relaxed_in": "HSEsol", "starting_structure": "a measured one from the Crystallography Open Database"}, "values": {"electronic_permittivity": 3.26, "static_permittivity": 5.0, "refractive_index": 1.804, "birefringence": 0.259, "lowest_optical_vibration_at_Γ_in_cm⁻¹": 168, "highest_vibration_at_Γ_without_the_longitudinal_shift_in_cm⁻¹": 258, "highest_vibration_at_Γ_with_the_longitudinal_shift_in_cm⁻¹": 293}, "notes_on_the_results": {"notes": ["Our DFT code calculated the response to a field and the vibrations at Γ by perturbation theory in HSEsol, for the relaxed crystal, in its magnetic order. The force constants come from a coarser k-mesh than usual, on which soft polar vibrations come out too soft.", "Electronic permittivity ε∞, with the ions held: 3.56 in the plane of a and b and 2.65 along c, with a mean of 3.26. Well below the gap and above the vibrations, the mean gives a refractive index of 1.804, and the birefringence is 0.259, with the lower index for a field along c.", "Born charges in e, as means over directions: Co +1.91 (principal values +1.13, +2.30 and +2.30), Cl −0.95 (principal values −1.15, −1.15 and −0.57).", "Static permittivity, with the ions free and the cell held: 5.91 in the plane of a and b and 3.09 along c, with a mean of 4.97. Of the 1.72 that the ions add to the mean, 1.57 comes from the vibration at 228 cm⁻¹ (kinetic energy 55% Co and 45% Cl) and 0.15 from that at 258 cm⁻¹ (55% Co and 45% Cl). The polar vibrations' mean frequency, weighted by what each adds and taken over inverse squares, is 230 cm⁻¹.", "Optical vibrations at Γ, without the longitudinal shift, in cm⁻¹: 168 (×2), 228* (×2), 251, 258*. Those marked * are infrared-active. The lowest one's kinetic energy is 100% Cl, and the highest one's 55% Co and 45% Cl. With the field that a long polar wave brings, the highest frequency in any direction is 293 cm⁻¹."]}, "run_times": {"this_calculation": ["Our DFT code, HSEsol DFPT Γ-point phonons with their ground state (6 atoms, 64 k-points, spin-polarised): 23 min on 32 vCPUs (Intel Xeon).", "Our DFT code, HSEsol single point (6 atoms, 49 k-points, spin-polarised): 63 s on 16 vCPUs (Intel Xeon).", "Our DFT code, HSEsol DFPT permittivity and Born charges with their ground state (6 atoms, 49 k-points, 64-point k-mesh for the field's response in a reduced basis, 280-point k-mesh for the sum of the electric susceptibility, 4×4×4 k-mesh for the exact exchange in that response, spin-polarised): 62 min on 32 vCPUs (Intel Xeon).", "Together these used 45 vCPU-hours."]}}